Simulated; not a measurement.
{"formula": "MnVF4", "space_group": "Cmmm", "property": "effective masses", "method": {"name": "r²SCAN+U without spin–orbit coupling or phonons, as the bare bands' conductivity masses, averaged over each edge's carriers at 300 K", "program": "The DFT code and BoltzTraP2 26.3.1"}, "notes": ["A carrier's mass is the harmonic mean over directions.", "The distance to the next band is the least at one k-point, among the states within 0.1 eV of the edge.", "A density-of-states mass is that of one band with both spins which would hold as many carriers.", "The moments are held in their order, which a real crystal may have lost at 300 K. Another order, even of nearly the same energy, can halve or double a heavy mass.", "Values are capped at 50 mₑ. A heavier mass is only rough, and the interpolation's noise can make it far too light.", "These masses can depend strongly on the U, and with the same U two codes differed by a quarter in one of our tests. Real carriers in such a crystal may hop as small polarons, which are left out.", "Coordinates of k are in the reciprocal axes of the conventional cell.", "The remaining notes are on the crystal's structure and ground state.", "In our tests on five chlorides and bromides, the gap in r²SCAN with a U was up to 1.5 eV too narrow. We have tested no fluoride, whose gap may be several eV too narrow.", "r²SCAN+U can choose the wrong magnetic order, or give one to a crystal that really has none."], "caution": "Some of these results are doubtful; see the notes after them.", "structure": {"cell": {"a": 6.849, "b": 6.861, "c": 3.286}, "sites": [["Mn", "2a", 0, 0, 0], ["V", "2c", 0.5, 0, 0.5], ["F", "4g", 0.3085, 0, 0], ["F", "4j", 0, 0.1967, 0.5]], "relaxed_in": "r²SCAN+U (U = 1.7 eV on Mn and 1 eV on V)", "starting_structure": "a calculated one from the Alexandria database"}, "values": {"electron_mass_mₑ": 0.56, "electron_masses_by_direction_mₑ": {"along c": 0.54, "along a": 0.56, "along b": 0.58}, "electron_density_of_states_mass_mₑ": 0.35, "effective_density_of_conduction_states_at_300_K_per_cm3": 5.2e+18, "conduction_bottom_at": "Γ", "distance_to_the_next_conduction_band_of_its_spin_eV": 2.24, "distance_to_the_conduction_bottom_of_the_other_spin_eV": 0.25, "hole_mass_mₑ": 13, "hole_masses_by_direction_mₑ": {"along c": 4.4, "along b": "over 50", "along a": "over 50"}, "hole_density_of_states_mass_mₑ": 15, "effective_density_of_valence_states_at_300_K_per_cm3": 1.4e+21, "valence_top_at": "near k = (0.56, 0, 0)", "distance_to_the_next_valence_band_of_its_spin_eV": 0.15, "distance_to_the_valence_top_of_the_other_spin_eV": 2.07}, "ground_state": {"method": "r²SCAN+U", "program": "dft", "energy_above_hull_meV_per_atom": 3, "magnetic_order": "ferrimagnetic"}, "notes_on_the_results": {"notes": ["Holes, whose edge lies at a point near k = (0.56, 0, 0): 4.39 mₑ along c, 150 along b and 1300 along a, with a harmonic mean of 12.8. Their density-of-states mass, that of one band with both spins which would hold as many carriers as all their valleys do, is 14.7 mₑ. At the edge's own wavevector, the next band of its spin lies 0.29 eV lower. Among the states within 0.1 eV of the edge, that vertical distance falls to about 0.15 eV. The other spin's edge lies about 2.07 eV lower.", "HSE06 puts the valence top at zone-boundary point k = (0, 1, 0), so the holes' masses may differ from these."], "on_the_method": {"known_error": "We have no test on magnets or on bands as narrow as its holes', whose masses depend strongly on the functional and the U, and whose real carriers often hop as small polarons."}}, "run_times": {"this_property": ["r²SCAN+U single point with band energies, 4 runs (6 atoms, 512 k-points, spin-polarised): from 14 s (bands at 118 k-points) to 23 s (bands at 124 k-points) on 4 vCPUs (AMD EPYC), summing to 72 s.", "r²SCAN+U single point with band energies, 2 runs (6 atoms, 512 k-points, bands at 320 k-points, spin-polarised): 8 to 12 s each on 16 vCPUs (AMD EPYC).", "BoltzTraP2, band interpolation and Boltzmann transport (6 atoms, 5 bands, 291 irreducible k-points): 9 s on 4 vCPUs (AMD EPYC).", "Together these used 11 vCPU-minutes."]}}